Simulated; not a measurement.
{"formula": "Mg2TaN3", "space_group": "C2/c", "property": "refractive index and optical absorption", "method": {"name": "r²SCAN by independent particles, moved to HSE06's gap, without excitons, local fields, phonons or spin–orbit coupling", "program": "dft", "known_error": "In our tests on 54 crystals with direct gaps over 1.2 eV, it missed the refractive index measured below the gap by 3% on average, while Abbe numbers were about a quarter too high, and absorption near the edge was often only half the measured."}, "notes": ["The onsets share the error of HSE06's gap. In our tests on 150 semiconductors to which it gave 1 to 4 eV, HSE06 missed the measured gap by 0.3 eV on average, and was up to about 1 eV too narrow in ionic ones.", "Coordinates of k are in the reciprocal axes of the conventional cell.", "The remaining notes are on the crystal's structure and ground state.", "The gap in r²SCAN is typically 20 to 30% too narrow, by our tests."], "structure": {"cell": {"a": 9.463, "b": 6.16, "c": 5.681, "beta": 117.45}, "sites": [["Mg", "8f", 0.1642, 0.08, 0.0759], ["Ta", "4e", 0, 0.4109, 0.25], ["N", "4e", 0, 0.0994, 0.25], ["N", "8f", 0.156, 0.431, 0.0748]], "relaxed_in": "r²SCAN", "starting_structure": "a guess, made by putting other elements into another crystal's structure, and relaxing or resizing it with learned potentials"}, "values": {"refractive_index_at_long_wavelengths": 2.35, "electronic_permittivity": 5.5, "refractive_index_at_589_nm": 2.46, "refractive_index_at_589_nm_by_polarisation": {"at 39° from a": 2.35, "along b": 2.42, "at 11° from c": 2.6}, "birefringence_at_long_wavelengths": 0.201, "birefringence_at_589_nm": 0.258, "abbe_number": 15, "onset_of_direct_absorption_at_1_per_μm_eV": 3.45, "onset_above_band_gap_eV": 0.79, "onset_of_direct_absorption_at_10_per_μm_eV": 3.61, "direct_absorption_at_589_nm_per_μm": 0, "efficiency_of_an_ideal_solar_cell_0.5_μm_thick_by_direct_absorption_percent": 1.1}, "ground_state": {"method": "r²SCAN", "program": "dft", "energy_above_hull_meV_per_atom": 0, "magnetic_order": "none"}, "notes_on_the_results": {"notes": ["Every transition is moved up by 0.70 eV, which makes the least direct gap 3.44 eV, as in HSE06. The band gap in HSE06 is 2.66 eV, and without phonons nothing is absorbed between the two.", "The transition across r²SCAN's least direct gap, at a point near k = (0.33, 0, −0.19), is weak: its Kane energy 2|p|²/m is 0.44 eV, as a mean over polarisations. The first transition at that point whose mean Kane energy is 1 eV or more lies 0.82 eV higher.", "Some polarisation reaches 1 per μm at 3.44 eV, and at 3.80 eV all of them do, a spread of 0.36 eV. The first polarisation lies at 38° from c and the last along b, 90° apart.", "Up to 10 eV, the mean ε₂, smoothed, has peaks of 4.7 at 4.0 eV and 7.9 at 8.0 eV.", "Sunlight (AM1.5G) offers 4.4 mA/cm² above the band gap of 2.66 eV, of which a film 500 nm thick on a mirror, with no reflection at its front, absorbs 0.5 by direct transitions. With only the radiative loss of a perfect absorber with that gap, a film's efficiency would be 1.1%. With so indirect a gap a real film also absorbs with a phonon's help, as silicon does, and could be far more efficient."]}, "run_times": {"this_property": ["HSE06 single point with band energies (12 atoms, 60 k-points, bands at 5 k-points): 16 s on 16 vCPUs (AMD EPYC).", "r²SCAN single point with independent-particle optics, 2 runs (12 atoms, 5×5×5 k-mesh): 12 s (1 k-point for the optics, 29 empty bands) and 3.0 min (44 empty bands) on 4 vCPUs (AMD EPYC).", "Together these used 17 vCPU-minutes."]}}